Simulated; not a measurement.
{"formula": "Ta3VFe2", "space_group": "P4/mmm", "property": "magnetic ground state among collinear orders", "method": {"name": "r²SCAN", "program": "dft", "known_error": "On metals of V to Ni other than oxides and halides in our tests, it told rightly whether a magnet has a net moment or is an antiferromagnet in 82 of 96, made strong magnets' net moments 14% too large on average, and gave moments to 13 of 22 that have no magnetic order. Its competing phases and elements may have used any of our builds. Put on one zero, their energies agreed within 0.13 meV per atom in nine of ten, but about one magnetic run in fifty ended in another state."}, "notes": ["The moments are spins alone, and a site's is that within a sphere whose radius is about 0.4 of its atom's shortest bond.", "A label such as Ta2 counts that element's sites, in the structure's order.", "The values with spin–orbit coupling rest on a further run, with no atom moved and the spins started along c. All the others leave it out.", "r²SCAN puts the magnetic metals Cr, Fe and Co too low in energy beside many of their compounds, so one that has been made can seem unstable, most of all where that element is among its competing phases.", "Plain r²SCAN's moments in the antiferromagnetic metals that we tested were about right where the measured ones are large, but 1 to 2 μB too high where those are about 2 μB or less. Plain r²SCAN also gives moments, small or large, to many metals that have no magnetic order."], "caution": "Some of these results are doubtful; see the notes after them.", "values": {"magnetic_order": "antiferromagnetic", "kind_of_order_is_decided_in_this_method": true, "net_moment_μB_per_formula_unit": 0.0, "site_moments_μB": {"Ta2": [0.09, -0.09], "V": [1.14, -1.14], "Fe": [1.48, -1.48]}, "with_spin_orbit": {"sizes_of_spin_moments_μB": {"V": 1.11, "Fe": 1.51}}, "without_it_on_the_same_k_points": {"sizes_of_spin_moments_μB": {"V": 1.11, "Fe": 1.49}}, "list_of_orders": [{"order": "the ground state's order (spins opposed in all of the Fe–Fe pairs at 3.04 Å, none of the V–V pairs at 3.08 Å, none of the Fe–Fe pairs at 3.08 Å, all of the Fe–V pairs at 3.17 Å and none of the Fe–Fe pairs at 6.33 Å)", "energy_meV_per_magnetic_atom": -7.1}, {"order": "parallel spins on Fe with V opposed (0.6 μB on V)", "energy_meV_per_magnetic_atom": 0}, {"order": "spins opposed in none of the Fe–Fe pairs at 3.04 Å, none at 3.08 Å and all at 6.33 Å (no moment on V)", "energy_meV_per_magnetic_atom": 5.5}]}, "structure": {"cell": {"a": 3.082, "c": 9.347}, "sites": [["Ta", "1a", 0, 0, 0], ["Ta", "2g", 0, 0, 0.3261], ["V", "1d", 0.5, 0.5, 0.5], ["Fe", "2h", 0.5, 0.5, 0.1586]], "relaxed_in": "r²SCAN", "starting_structure": "a calculated one from the Alexandria database"}, "ground_state": {"method": "r²SCAN", "program": "dft", "energy_above_hull_meV_per_atom": 60}, "notes_on_the_results": {"notes": ["By their coarse meshes of k-points, the list's energies can be several meV off.", "Spins are opposed in all of the Fe–Fe pairs at 2.96 Å and in none at 3.08 Å. The spins form alternating (001) layers, 3.0 to 3.2 Å apart.", "This is the lowest state found from 19 collinear starts. The list's distances and energies, per V or Fe atom, are from rougher runs with fewer k-points, on the structure relaxed from parallel spins. With the two compared states relaxed and with the full k-points, this state lies 11.9 meV per V or Fe atom below the state that parallel spins led to. The list leaves out further states, from +9.7 up."]}}